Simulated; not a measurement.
{"formula": "AgMnF4", "space_group": "P2_1/c", "property": "refractive index and optical absorption", "method": {"name": "r²SCAN+U by independent particles, moved to HSE06's gap, without excitons, local fields, phonons or spin–orbit coupling", "program": "dft", "known_error": "We have no test on magnets, and in our tests on 54 other crystals with direct gaps over 1.2 eV, it missed the refractive index measured below the gap by 3% on average."}, "notes": ["The onsets share the error of HSE06's gap. In our tests on 44 magnetic insulators of 3d metals, HSE06 missed the measured gap, mostly an edge of absorption, by 0.7 eV on average, and was usually too wide.", "Coordinates of k are in the reciprocal axes of the conventional cell.", "The remaining notes are on the crystal's structure and ground state.", "In our tests on five chlorides and bromides, the gap in r²SCAN with a U was up to 1.5 eV too narrow. We have tested no fluoride, whose gap may be several eV too narrow.", "r²SCAN+U can choose the wrong magnetic order, or give one to a crystal that really has none."], "caution": "Some of these results are doubtful; see the notes after them.", "values": {"refractive_index_at_long_wavelengths": 1.75, "electronic_permittivity": 3.07, "refractive_index_at_589_nm": 1.83, "refractive_index_at_589_nm_by_polarisation": {"along c": 1.76, "along b": 1.8, "perpendicular to the bc plane": 1.93}, "birefringence_at_long_wavelengths": 0.121, "birefringence_at_589_nm": 0.173, "abbe_number": 9.1, "onset_of_direct_absorption_at_1_per_μm_eV": 3.04, "onset_above_band_gap_eV": 0.13, "onset_of_direct_absorption_at_10_per_μm_eV": 3.25, "direct_absorption_at_589_nm_per_μm": 0, "efficiency_of_an_ideal_solar_cell_0.5_μm_thick_by_direct_absorption_percent": 3.9}, "structure": {"cell": {"a": 5.61, "b": 5.257, "c": 5.319, "beta": 95.07}, "sites": [["Ag", "2a", 0, 0, 0], ["Mn", "2d", 0.5, 0, 0.5], ["F", "4e", 0.2012, 0.1307, 0.4064], ["F", "4e", 0.3809, 0.8303, 0.7744]], "relaxed_in": "r²SCAN+U (U = 1.7 eV on Mn)", "starting_structure": "a calculated one, made by putting other elements into a structure from the Materials Project or the Crystallography Open Database and relaxing it with the learned potential PET-OMat"}, "ground_state": {"method": "r²SCAN+U", "program": "dft", "energy_above_hull_meV_per_atom": 0, "magnetic_order": "ferromagnetic", "kind_of_order_is_decided_in_this_method": false}, "notes_on_the_results": {"notes": ["Every transition is moved up by 1.67 eV, which makes the least direct gap 3.04 eV, as in HSE06. The band gap in HSE06 is 2.92 eV, and without phonons nothing is absorbed between the two.", "The transition across r²SCAN+U's least direct gap, at a point near k = (0.31, 0, −0.26), is weak: its Kane energy 2|p|²/m is 0.06 eV, as a mean over polarisations. No transition at that point up to 3.0 eV higher has a mean Kane energy of 1 eV.", "Some polarisation reaches 1 per μm at 3.04 eV, and at 3.12 eV all of them do, a spread of 0.08 eV. The first polarisation lies along a and the last nearly perpendicular to the ab plane, 82° apart.", "Up to 10 eV, the mean ε₂, smoothed, has peaks of 3.5 at 3.4 eV, 0.76 at 6.0 eV, 1.2 at 7.2 eV and 2.4 at 8.9 eV.", "Sunlight (AM1.5G) offers 2.4 mA/cm² above the band gap of 2.92 eV, of which a film 500 nm thick on a mirror, with no reflection at its front, absorbs 1.6 by direct transitions. With only the radiative loss of a perfect absorber with that gap, a film's efficiency would be 3.9%. That is as uncertain as the absorption near the edge.", "The shift exceeds the gap that it corrects, so the strength of the absorption near the edge is uncertain. Where that absorption is strong, the index is uncertain too, even at long wavelengths. In a magnet one shift for all transitions is crude, and those within an ion's own shell, which colour many such crystals, are missing.", "The remaining notes are on the crystal's structure and ground state.", "The crystal's relaxation moved far from the starting structure.", "The magnetic order is undecided, since the lowest states are too close to rank with confidence.", "The gap depends on the order: in r²SCAN+U and on the same k-points, another state, with opposed spins and no net moment, has a gap that is 0.19 eV wider."]}, "run_times": {"this_property": ["HSE06 single point with band energies (12 atoms, 54 k-points, bands at 8 k-points, spin-polarised): 34 s on 16 vCPUs (AMD EPYC).", "r²SCAN+U single point with independent-particle optics, 2 runs (12 atoms, 256 k-points, spin-polarised): 31 s (1 k-point for the optics, 26 empty bands) and 5.6 min (45 empty bands) on 16 vCPUs (AMD EPYC).", "Together these used 1.8 vCPU-hours."]}}